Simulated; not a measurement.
{"formula": "Rb4SeS", "space_group": "R-3m", "property": "relaxed structure and formation energy", "method": {"name": "r²SCAN+rVV10", "program": "dft"}, "notes": ["A learned potential took the relaxation's first steps, and DFT finished it. No distortion of lower symmetry was looked for, except any that an order of spins or orbitals brings, so the crystal may be unstable against one.", "The hull is built from a list of measured and predicted phases of these elements, in the same method. Most of those were relaxed by a learned potential and then loosely by DFT, which in a few left the potential's cell as it was.", "A label such as Rb1 counts that element's sites, in the structure's order.", "The formation energy is relative to bcc Rb, trigonal Se and orthorhombic S₈.", "The gap in r²SCAN+rVV10 is typically 20 to 30% too narrow, by our tests."], "values": {"formation_energy_eV_per_atom": -1.242, "energy_above_hull_meV_per_atom": 4, "cohesive_energy_eV_per_atom": 2.76, "band_gap_eV": 2.17, "gap_is_direct": false, "least_direct_gap_eV": 2.33, "density_g_per_cm3": 3.12, "volume_Å3_per_atom": 40.21, "magnetic_order": "none", "dimensions_of_bonding": 3, "is_polar": false, "nearest_neighbours_Å": {"Rb–S": 3.33, "Rb–Se": 3.42}, "neighbours": {"Rb1": "3 S at 3.37 Å and 1 Se at 3.46 Å [RbS₃Se tetrahedron]", "Rb2": "1 S at 3.33 Å and 3 Se at 3.42 Å [RbSSe₃ tetrahedron]", "Se": "8 Rb (6 at 3.42 and 2 at 3.46 Å) [SeRb₈ cube]", "S": "8 Rb (2 at 3.33 and 6 at 3.37 Å) [SRb₈ cube]"}, "shortest_distances_of_other_pairs_Å": {"Rb–Rb": 3.85}, "lowest_mixture_of_other_formulas": [{"formula": "Rb2S", "space_group": "Fm-3m", "share_of_atoms": 0.5, "formation_energy_eV_per_atom": -1.227, "structure_is_from": "the Materials Project"}, {"formula": "Rb2Se", "space_group": "Pnma", "share_of_atoms": 0.5, "formation_energy_eV_per_atom": -1.264, "structure_is_by_analogy": true}], "energy_above_that_mixture_meV_per_atom": 4}, "structure": {"cell": {"a": 5.545, "c": 27.178}, "sites": [["Rb", "6c", 0, 0, 0.1274], ["Rb", "6c", 0, 0, 0.3775], ["Se", "3a", 0, 0, 0], ["S", "3b", 0, 0, 0.5]], "relaxed_in": "r²SCAN+rVV10", "before_relaxation": {"source": "a calculated one from the Alexandria database", "space_group": "R-3m", "cell": {"a": 5.639, "c": 27.617}, "sites": [["Rb", "6c", 0, 0, 0.1275], ["Rb", "6c", 0, 0, 0.3778], ["Se", "3a", 0, 0, 0], ["S", "3b", 0, 0, 0.5]]}}, "notes_on_the_results": {"notes": ["The Rb₂Se in the mixture lies 3 meV per atom below a measured form, which is in space group Fm-3m (COD 1535077).", "Another structure of this formula, one from OQMD in space group P4/mmm, is level with the crystal, and has nearly the same volume.", "No moments survive from a start with parallel spins.", "The band gap is indirect, from the zone-boundary point k = (0, 0.5, 1) to Γ. The least direct gap lies at Γ. Here k is in the reciprocal axes of the conventional cell."], "on_the_method": {"known_error": "On compounds with a large volume per atom in our tests, it missed measured formation enthalpies by 0.06 eV per atom and volumes by 1.7% on average. Its competing phases and elements may have used any of our builds. Put on one zero, their energies agreed within 0.13 meV per atom in nine of ten, but about one magnetic run in fifty ended in another state."}}, "run_times": {"relaxation_and_ground_state": ["The learned potential PET-MAD, first guess at the structure, which DFT may not use (6 atoms): 8 s on 4 vCPUs (AMD EPYC).", "r²SCAN+rVV10 single point (6 atoms, 32 k-points, spin-polarised): 7 s on 4 vCPUs (Intel Xeon).", "r²SCAN+rVV10 relaxation (6 atoms, 32 k-points, 5 steps): 17 s on 4 vCPUs (Intel Xeon).", "r²SCAN+rVV10 relaxation (6 atoms, 196 k-points, 2 steps): 6 s on 16 vCPUs (Intel Xeon).", "r²SCAN+rVV10 single point with band energies, 2 runs (6 atoms, 32 k-points): 11 s (bands at 9 k-points) and 17 s (bands at 36 k-points) on 4 vCPUs (Intel Xeon).", "Together these used 5.6 vCPU-minutes."]}}